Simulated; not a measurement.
{"material": "Pt₃Sn(111) on C(001) (diamond structure)", "family": "metal films on covalent crystals", "design": {"metal": "Pt3Sn(111)", "substrate": "diamond(001)"}, "interface": "Pt₃Sn(111) on C(001) (diamond structure)", "metal_structure": "L1₂", "model": "A clean film on a clean face, at 0 K. It is strained to a common cell with at least six of its atoms to a layer, and never to a smaller one or a multiple of that, even where the two lattices match, so it usually meets the face at many different sites. The work of adhesion is the work to part them, or twice the metal's surface energy if that is less. The contact angle follows from it by the Young–Dupré equation.", "method": "r²SCAN+rVV10 with PAW at 450 eV, in the DFT code. The learned potential PET-MAD searched for the face's reconstruction and the film's placing, and DFT relaxed the lowest that it found, with the ceramic's lower half held and the film's outer layers rigid. There is no dipole correction. Each material's crystal and surface energy, and an insulator's band edges, were calculated once beforehand, and aren't among this design's timed runs.", "check_against_measurements": {"summary": "This method failed its check. The work of adhesion was compared with published wetting, mostly read at second hand. Nearly all is of liquid drops, whose works were divided by 0.78, the median ratio of the liquids' measured tensions to the calculated surface energies. On 27 pairs, changes were 0.65 J/m² off, where 0.45 was allowed and predicting none gives 0.61, and the values were 0.7 J/m² too high on average, perhaps because the measured faces were oxidised. Changes of metal on one crystal were 0.44 off, against 0.70, and changes of crystal 0.92, against 0.36. The angle was not scored, and the height and the barrier are unchecked. Only six of the listed crystals were compared, and no film of Sb, Bi or a compound.", "properties": {}}, "warnings": ["The film is perfectly ordered, and none of its elements is let gather at a face. Its contact angle is only formal."], "work_of_adhesion_J_per_m2": 3.32, "work_to_part_J_per_m2": 3.32, "work_to_part_before_sides_relax_J_per_m2": 4.8, "work_to_part_by_PET_MAD_J_per_m2": 2.38, "given_back_as_sides_relax_J_per_m2": {"film": 0.32, "ceramic": 1.17}, "contact_angle_degrees": 20, "metal_surface_energy_J_per_m2": 1.71, "ceramic_surface_energy_mean_of_both_faces_J_per_m2": 5.57, "first_layer_above_highest_ceramic_atom_angstrom": 1.96, "first_layer_to_nearest_ceramic_atom": {"Pt–C": {"least_angstrom": 2.07, "mean_angstrom": 2.11, "film_atoms": 12, "film_atoms_near_the_least": 12, "near_means_within_angstrom": 0.35}, "Sn–C": {"least_angstrom": 2.18, "mean_angstrom": 2.22, "film_atoms": 4, "film_atoms_near_the_least": 4, "near_means_within_angstrom": 0.35}}, "in_the_top_angstrom_of_a_cell_of_the_bare_face": "4 C", "area_angstrom2": 113.9, "film_principal_strains": [0.0466, -0.0226], "angle_as_laid_between_film_shortest_in_plane_bond_and_face_shortest_repeat_degrees": 0.0, "k_mesh": [5, 2, 1], "electron_barrier_with_HSE06_edges_eV": 4.53, "ceramic_HSE06_gap_on_its_mesh_eV": 5.34, "barrier_range_over_the_middle_atoms_eV": 0.4, "barrier_definition": "The bulk's HSE06 conduction edge, lined up on the electrostatic potential at the slab's middle atoms, less the slab's r²SCAN+rVV10 Fermi level. The range is the span of those atoms' line-ups. That span is between single sites of a thin, relaxed slab, and isn't the mean's error. In 173 test designs the innermost atoms alone moved the mean by at most about 0.25 eV.", "bulk_HSE06_and_r2SCAN_edges_seconds_on_16_CPUs": 7, "crystals": ["Pt₃Sn is indexed in Pm-3m, with a = 4.010 Å, as DFT relaxed it. It started from the Crystallography Open Database's entry 1523555, which PET-MAD relaxed first."], "structure_relaxed_by_PET_MAD": {"cell_angstrom": [[5.032, 2.516, 0.0], [-10.064, 17.612, 0.0], [0.0, 0.0, 27.761]], "elements": ["C", "C", "C", "C", "C", "C", "C", "C", "C", "C", "C", "C", "C", "C", "C", "C", "C", "C", "C", "C", "C", "C", "C", "C", "C", "C", "C", "C", "C", "C", "C", "C", "C", "C", "C", "C", "C", "C", "C", "C", "C", "C", "C", "C", "C", "C", "C", "C", "C", "C", "C", "C", "C", "C", "C", "C", "C", "C", "C", "C", "C", "C", "C", "C", "C", "C", "C", "C", "C", "C", "C", "C", "C", "C", "C", "C", "C", "C", "C", "C", "C", "C", "C", "C", "C", "C", "C", "C", "C", "C", "C", "C", "C", "C", "C", "C", "C", "C", "C", "C", "C", "C", "C", "C", "C", "C", "C", "C", "C", "C", "C", "C", "C", "C", "C", "C", "C", "C", "C", "C", "C", "C", "C", "C", "C", "C", "C", "C", "C", "C", "C", "C", "C", "C", "C", "C", "C", "C", "C", "C", "C", "C", "C", "C", "C", "C", "C", "C", "C", "C", "C", "C", "C", "C", "C", "C", "C", "C", "C", "C", "C", "C", "C", "C", "C", "C", "C", "C", "C", "C", "C", "C", "C", "C", "C", "C", "C", "C", "C", "C", "Pt", "Pt", "Pt", "Pt", "Pt", "Pt", "Pt", "Pt", "Pt", "Pt", "Pt", "Pt", "Sn", "Sn", "Sn", "Sn", "Pt", "Pt", "Pt", "Pt", "Pt", "Pt", "Pt", "Pt", "Pt", "Pt", "Pt", "Pt", "Sn", "Sn", "Sn", "Sn", "Pt", "Pt", "Pt", "Pt", "Pt", "Pt", "Pt", "Pt", "Pt", "Pt", "Pt", "Pt", "Sn", "Sn", "Sn", "Sn", "Pt", "Pt", "Pt", "Pt", "Pt", "Pt", "Pt", "Pt", "Pt", "Pt", "Pt", "Pt", "Sn", "Sn", "Sn", "Sn"], "positions_angstrom": [[-4.344, 11.323, 5.5], [-4.344, 13.839, 5.5], [-4.344, 16.355, 5.5], [-4.344, 18.871, 5.5], [0.687, 1.26, 5.5], [0.687, 3.776, 5.5], [0.687, 6.292, 5.5], [0.687, 8.807, 5.5], [-4.344, 8.807, 5.5], [-0.688, 11.323, 5.5], [-5.72, 11.323, 5.5], [-5.72, 13.839, 5.5], [-5.72, 16.355, 5.5], [-5.72, 18.871, 5.5], [-0.688, 1.26, 5.5], [-0.688, 3.776, 5.5], [-0.688, 6.292, 5.5], [-0.688, 8.808, 5.5], [-3.866, 10.065, 6.179], [-3.866, 12.581, 6.179], [-3.866, 15.097, 6.179], [-3.866, 17.613, 6.179], [-8.898, 17.613, 6.179], [1.165, 2.517, 6.179], [1.165, 5.033, 6.179], [1.165, 7.549, 6.179], [-3.866, 7.549, 6.179], [-1.166, 10.065, 6.179], [-1.166, 12.581, 6.179], [-6.198, 12.581, 6.179], [-6.198, 15.097, 6.179], [-6.198, 17.613, 6.179], [3.866, 2.518, 6.179], [-1.166, 2.518, 6.179], [-1.166, 5.034, 6.179], [-1.166, 7.549, 6.179], [-5.032, 10.065, 7.237], [-5.032, 12.581, 7.237], [-5.032, 15.097, 7.237], [-5.032, 17.613, 7.237], [-0.0, 0.001, 7.237], [-0.0, 2.517, 7.237], [-0.0, 5.033, 7.237], [-0.0, 7.549, 7.237], [-0.0, 10.065, 7.237], [-2.516, 10.065, 6.983], [-2.516, 12.581, 6.983], [-2.516, 15.097, 6.983], [-7.548, 15.097, 6.983], [-7.548, 17.613, 6.983], [2.516, 2.517, 6.983], [2.516, 5.033, 6.983], [-2.516, 5.033, 6.983], [-2.516, 7.549, 6.983], [-2.516, 11.322, 7.928], [-2.516, 13.838, 7.928], [-7.548, 13.838, 7.928], [-7.548, 16.354, 7.928], [2.516, 1.259, 7.928], [2.516, 3.775, 7.928], [2.516, 6.291, 7.928], [-2.516, 6.291, 7.928], [-2.516, 8.806, 7.928], [-5.032, 11.323, 8.072], [-5.032, 13.839, 8.072], [-5.032, 16.355, 8.072], [-5.032, 18.87, 8.072], [-0.0, 1.259, 8.072], [-0.0, 3.775, 8.072], [-0.0, 6.291, 8.072], [-0.0, 8.807, 8.072], [-5.032, 8.807, 8.072], [-3.774, 11.322, 8.896], [-3.774, 13.838, 8.896], [-3.774, 16.354, 8.896], [-8.806, 16.354, 8.896], [1.258, 1.258, 8.896], [1.258, 3.774, 8.896], [1.258, 6.29, 8.896], [1.258, 8.806, 8.896], [-3.774, 8.806, 8.896], [-1.258, 11.322, 8.896], [-6.29, 11.322, 8.896], [-6.29, 13.838, 8.896], [-6.29, 16.354, 8.896], [-6.29, 18.87, 8.896], [3.774, 3.774, 8.896], [-1.258, 3.774, 8.896], [-1.258, 6.29, 8.896], [-1.258, 8.806, 8.896], [-3.753, 10.062, 9.791], [-3.754, 12.576, 9.787], [-3.756, 15.095, 9.781], [-3.755, 17.615, 9.784], [-8.784, 17.613, 9.788], [1.282, 2.518, 9.789], [1.288, 5.03, 9.779], [1.287, 7.55, 9.776], [-3.752, 7.548, 9.786], [-1.282, 10.065, 9.792], [-1.282, 12.579, 9.789], [-6.317, 12.578, 9.782], [-6.32, 15.096, 9.778], [-6.317, 17.613, 9.785], [3.751, 2.516, 9.789], [-1.278, 2.515, 9.789], [-1.276, 5.031, 9.781], [-1.278, 7.55, 9.783], [-5.035, 10.062, 10.63], [-5.039, 12.576, 10.619], [-5.047, 15.097, 10.606], [-5.038, 17.618, 10.617], [-0.0, 0.002, 10.626], [0.003, 2.517, 10.628], [0.016, 5.031, 10.608], [0.015, 7.549, 10.609], [0.0, 10.063, 10.631], [-2.52, 10.063, 10.744], [-2.521, 12.574, 10.736], [-2.521, 15.094, 10.727], [-7.554, 15.099, 10.728], [-7.551, 17.613, 10.738], [2.514, 2.517, 10.74], [2.52, 5.032, 10.734], [-2.514, 5.033, 10.722], [-2.519, 7.55, 10.729], [-2.524, 11.321, 11.678], [-2.527, 13.831, 11.654], [-7.557, 13.842, 11.647], [-7.553, 16.352, 11.667], [2.513, 1.26, 11.67], [2.514, 3.777, 11.669], [2.52, 6.296, 11.656], [-2.51, 6.289, 11.64], [-2.52, 8.802, 11.669], [-5.032, 8.806, 11.486], [-5.04, 11.32, 11.479], [-5.053, 13.843, 11.451], [-5.049, 16.354, 11.449], [-5.033, 18.875, 11.476], [0.003, 1.258, 11.48], [0.012, 3.785, 11.471], [0.029, 6.288, 11.437], [0.012, 8.794, 11.473], [-3.88, 11.338, 12.499], [-3.881, 13.842, 12.451], [-3.871, 16.35, 12.437], [-8.897, 16.339, 12.487], [1.163, 1.245, 12.494], [1.168, 3.772, 12.49], [1.183, 6.287, 12.473], [1.178, 8.805, 12.482], [-3.87, 8.816, 12.494], [-1.175, 11.302, 12.495], [-6.217, 11.31, 12.47], [-6.218, 13.84, 12.465], [-6.207, 16.362, 12.476], [-6.202, 18.882, 12.476], [3.857, 3.792, 12.483], [-1.174, 3.796, 12.464], [-1.144, 6.29, 12.391], [-1.171, 8.781, 12.478], [-4.25, 10.088, 13.3], [-4.281, 12.623, 13.279], [-4.276, 15.101, 13.168], [-4.238, 17.57, 13.258], [-9.272, 17.584, 13.296], [0.776, 2.5, 13.286], [0.794, 5.032, 13.281], [0.8, 7.537, 13.275], [0.802, 10.072, 13.288], [-0.786, 10.021, 13.248], [-5.846, 10.042, 13.302], [-5.871, 12.576, 13.224], [-5.801, 15.102, 13.276], [-5.826, 17.625, 13.232], [4.225, 2.542, 13.291], [-0.801, 2.553, 13.235], [-0.786, 5.091, 13.22], [-0.78, 7.483, 13.226], [3.706, 8.8, 15.063], [-6.357, 20.484, 15.299], [-0.968, 17.632, 15.38], [-1.318, 12.32, 15.321], [1.392, 10.22, 15.29], [-8.882, 22.493, 15.34], [-3.759, 19.703, 15.33], [-3.823, 13.154, 15.253], [1.235, 7.593, 15.31], [-3.871, 22.392, 15.318], [-3.62, 16.993, 15.206], [1.291, 12.964, 15.319], [-1.27, 9.373, 15.388], [-6.415, 23.504, 15.36], [-6.267, 17.862, 15.382], [-1.677, 14.968, 15.277], [0.485, 9.068, 17.701], [-4.658, 23.597, 17.697], [-4.648, 17.946, 17.65], [0.292, 14.624, 17.638], [-2.09, 10.679, 17.634], [2.97, 7.489, 17.564], [-7.287, 19.416, 17.696], [-2.138, 16.279, 17.607], [3.018, 10.324, 17.534], [-7.135, 22.238, 17.615], [-2.102, 19.109, 17.627], [-2.272, 13.475, 17.665], [0.421, 11.85, 17.638], [0.39, 6.273, 17.645], [-4.735, 20.741, 17.664], [-4.594, 15.045, 17.65], [2.013, 11.728, 19.946], [-8.05, 23.678, 19.946], [-3.018, 20.533, 19.946], [-3.018, 14.873, 19.946], [-0.503, 7.639, 19.946], [-5.534, 22.106, 19.946], [-5.534, 16.445, 19.946], [-0.503, 13.3, 19.946], [-0.503, 10.47, 19.946], [-5.534, 24.936, 19.946], [-5.534, 19.276, 19.946], [-0.503, 16.131, 19.946], [2.013, 8.897, 19.946], [-8.05, 20.848, 19.946], [-3.018, 17.703, 19.946], [-3.018, 12.042, 19.946], [3.691, 8.792, 22.26], [-6.373, 20.743, 22.26], [-1.341, 17.598, 22.26], [-1.341, 11.937, 22.26], [1.175, 10.365, 22.261], [-8.889, 22.316, 22.261], [-3.857, 19.171, 22.261], [-3.857, 13.51, 22.261], [1.175, 7.534, 22.261], [-3.857, 22.001, 22.261], [-3.857, 16.34, 22.261], [1.175, 13.195, 22.261], [-1.341, 9.107, 22.261], [-6.373, 23.574, 22.261], [-6.373, 17.913, 22.261], [-1.341, 14.768, 22.261]]}, "structure_relaxed_by_DFT": {"cell_angstrom": [[5.032, 2.516, 0.0], [-10.064, 17.612, 0.0], [0.0, 0.0, 27.761]], "elements": ["C", "C", "C", "C", "C", "C", "C", "C", "C", "C", "C", "C", "C", "C", "C", "C", "C", "C", "C", "C", "C", "C", "C", "C", "C", "C", "C", "C", "C", "C", "C", "C", "C", "C", "C", "C", "C", "C", "C", "C", "C", "C", "C", "C", "C", "C", "C", "C", "C", "C", "C", "C", "C", "C", "C", "C", "C", "C", "C", "C", "C", "C", "C", "C", "C", "C", "C", "C", "C", "C", "C", "C", "C", "C", "C", "C", "C", "C", "C", "C", "C", "C", "C", "C", "C", "C", "C", "C", "C", "C", "C", "C", "C", "C", "C", "C", "C", "C", "C", "C", "C", "C", "C", "C", "C", "C", "C", "C", "C", "C", "C", "C", "C", "C", "C", "C", "C", "C", "C", "C", "C", "C", "C", "C", "C", "C", "C", "C", "C", "C", "C", "C", "C", "C", "C", "C", "C", "C", "C", "C", "C", "C", "C", "C", "C", "C", "C", "C", "C", "C", "C", "C", "C", "C", "C", "C", "C", "C", "C", "C", "C", "C", "C", "C", "C", "C", "C", "C", "C", "C", "C", "C", "C", "C", "C", "C", "C", "C", "C", "C", "Pt", "Pt", "Pt", "Pt", "Pt", "Pt", "Pt", "Pt", "Pt", "Pt", "Pt", "Pt", "Sn", "Sn", "Sn", "Sn", "Pt", "Pt", "Pt", "Pt", "Pt", "Pt", "Pt", "Pt", "Pt", "Pt", "Pt", "Pt", "Sn", "Sn", "Sn", "Sn", "Pt", "Pt", "Pt", "Pt", "Pt", "Pt", "Pt", "Pt", "Pt", "Pt", "Pt", "Pt", "Sn", "Sn", "Sn", "Sn", "Pt", "Pt", "Pt", "Pt", "Pt", "Pt", "Pt", "Pt", "Pt", "Pt", "Pt", "Pt", "Sn", "Sn", "Sn", "Sn"], "positions_angstrom": [[-4.344, 11.323, 5.5], [-4.344, 13.839, 5.5], [-4.344, 16.355, 5.5], [-4.344, 18.871, 5.5], [0.687, 1.26, 5.5], [0.687, 3.776, 5.5], [0.687, 6.292, 5.5], [0.687, 8.807, 5.5], [-4.344, 8.807, 5.5], [-0.688, 11.323, 5.5], [-5.72, 11.323, 5.5], [-5.72, 13.839, 5.5], [-5.72, 16.355, 5.5], [-5.72, 18.871, 5.5], [-0.688, 1.26, 5.5], [-0.688, 3.776, 5.5], [-0.688, 6.292, 5.5], [-0.688, 8.808, 5.5], [-3.866, 10.065, 6.179], [-3.866, 12.581, 6.179], [-3.866, 15.097, 6.179], [-3.866, 17.613, 6.179], [-8.898, 17.613, 6.179], [1.165, 2.517, 6.179], [1.165, 5.033, 6.179], [1.165, 7.549, 6.179], [-3.866, 7.549, 6.179], [-1.166, 10.065, 6.179], [-1.166, 12.581, 6.179], [-6.198, 12.581, 6.179], [-6.198, 15.097, 6.179], [-6.198, 17.613, 6.179], [3.866, 2.518, 6.179], [-1.166, 2.518, 6.179], [-1.166, 5.034, 6.179], [-1.166, 7.549, 6.179], [-5.032, 10.065, 7.237], [-5.032, 12.581, 7.237], [-5.032, 15.097, 7.237], [-5.032, 17.613, 7.237], [-0.0, 0.001, 7.237], [-0.0, 2.517, 7.237], [-0.0, 5.033, 7.237], [-0.0, 7.549, 7.237], [-0.0, 10.065, 7.237], [-2.516, 10.065, 6.983], [-2.516, 12.581, 6.983], [-2.516, 15.097, 6.983], [-7.548, 15.097, 6.983], [-7.548, 17.613, 6.983], [2.516, 2.517, 6.983], [2.516, 5.033, 6.983], [-2.516, 5.033, 6.983], [-2.516, 7.549, 6.983], [-2.516, 11.322, 7.928], [-2.516, 13.838, 7.928], [-7.548, 13.838, 7.928], [-7.548, 16.354, 7.928], [2.516, 1.259, 7.928], [2.516, 3.775, 7.928], [2.516, 6.291, 7.928], [-2.516, 6.291, 7.928], [-2.516, 8.806, 7.928], [-5.032, 11.323, 8.072], [-5.032, 13.839, 8.072], [-5.032, 16.355, 8.072], [-5.032, 18.87, 8.072], [-0.0, 1.259, 8.072], [-0.0, 3.775, 8.072], [-0.0, 6.291, 8.072], [-0.0, 8.807, 8.072], [-5.032, 8.807, 8.072], [-3.774, 11.322, 8.896], [-3.774, 13.838, 8.896], [-3.774, 16.354, 8.896], [-8.806, 16.354, 8.896], [1.258, 1.258, 8.896], [1.258, 3.774, 8.896], [1.258, 6.29, 8.896], [1.258, 8.806, 8.896], [-3.774, 8.806, 8.896], [-1.258, 11.322, 8.896], [-6.29, 11.322, 8.896], [-6.29, 13.838, 8.896], [-6.29, 16.354, 8.896], [-6.29, 18.87, 8.896], [3.774, 3.774, 8.896], [-1.258, 3.774, 8.896], [-1.258, 6.29, 8.896], [-1.258, 8.806, 8.896], [-3.75, 10.062, 9.79], [-3.752, 12.579, 9.79], [-3.754, 15.094, 9.781], [-3.757, 17.614, 9.779], [-8.785, 17.614, 9.786], [1.281, 2.518, 9.788], [1.29, 5.028, 9.779], [1.288, 7.549, 9.774], [-3.751, 7.547, 9.786], [-1.281, 10.064, 9.792], [-1.281, 12.58, 9.792], [-6.313, 12.58, 9.787], [-6.32, 15.094, 9.776], [-6.321, 17.616, 9.779], [3.75, 2.515, 9.789], [-1.278, 2.514, 9.789], [-1.276, 5.029, 9.781], [-1.278, 7.549, 9.782], [-5.03, 10.062, 10.631], [-5.031, 12.583, 10.63], [-5.045, 15.096, 10.606], [-5.046, 17.618, 10.606], [0.001, 0.002, 10.624], [0.003, 2.515, 10.629], [0.017, 5.027, 10.607], [0.017, 7.546, 10.606], [0.003, 10.061, 10.63], [-2.517, 10.063, 10.746], [-2.52, 12.58, 10.744], [-2.518, 15.096, 10.73], [-7.555, 15.098, 10.724], [-7.556, 17.614, 10.736], [2.512, 2.516, 10.741], [2.52, 5.03, 10.737], [-2.513, 5.031, 10.724], [-2.518, 7.549, 10.73], [-2.52, 11.322, 11.682], [-2.522, 13.841, 11.67], [-7.561, 13.844, 11.642], [-7.559, 16.351, 11.661], [2.51, 1.259, 11.67], [2.514, 3.773, 11.674], [2.521, 6.293, 11.66], [-2.507, 6.288, 11.643], [-2.518, 8.799, 11.673], [-5.029, 8.802, 11.486], [-5.03, 11.321, 11.481], [-5.041, 13.857, 11.476], [-5.06, 16.355, 11.43], [-5.037, 18.87, 11.469], [0.002, 1.255, 11.481], [0.013, 3.78, 11.474], [0.031, 6.284, 11.43], [0.016, 8.79, 11.472], [-3.864, 11.342, 12.5], [-3.865, 13.868, 12.493], [-3.894, 16.359, 12.389], [-8.892, 16.336, 12.481], [1.17, 1.243, 12.496], [1.174, 3.762, 12.494], [1.188, 6.282, 12.469], [1.189, 8.801, 12.481], [-3.86, 8.811, 12.497], [-1.177, 11.303, 12.49], [-6.21, 11.311, 12.47], [-6.222, 13.846, 12.473], [-6.225, 16.359, 12.459], [-6.21, 18.883, 12.465], [3.853, 3.786, 12.48], [-1.176, 3.796, 12.469], [-1.142, 6.289, 12.384], [-1.17, 8.776, 12.473], [-4.242, 10.087, 13.304], [-4.256, 12.629, 13.289], [-4.263, 15.173, 13.252], [-4.258, 17.56, 13.235], [-9.275, 17.572, 13.292], [0.79, 2.49, 13.295], [0.79, 5.026, 13.28], [0.815, 7.529, 13.268], [0.81, 10.065, 13.29], [-0.794, 10.017, 13.251], [-5.836, 10.042, 13.289], [-5.857, 12.575, 13.228], [-5.843, 15.113, 13.283], [-5.846, 17.622, 13.221], [4.229, 2.534, 13.28], [-0.811, 2.547, 13.246], [-0.778, 5.09, 13.22], [-0.77, 7.483, 13.227], [3.736, 8.92, 15.044], [-6.318, 20.442, 15.29], [-1.343, 17.616, 15.32], [-1.336, 12.251, 15.29], [1.353, 10.181, 15.287], [-8.981, 22.398, 15.338], [-3.81, 19.438, 15.273], [-3.809, 13.121, 15.273], [1.366, 7.527, 15.267], [-3.813, 22.28, 15.305], [-3.814, 16.395, 15.049], [1.282, 12.949, 15.311], [-1.314, 9.316, 15.339], [-6.493, 23.375, 15.292], [-6.407, 17.815, 15.314], [-1.53, 14.892, 15.284], [0.448, 8.969, 17.658], [-4.687, 23.506, 17.658], [-4.737, 17.818, 17.495], [0.168, 14.558, 17.591], [-2.077, 10.598, 17.625], [2.978, 7.441, 17.55], [-7.266, 19.343, 17.686], [-2.318, 16.171, 17.596], [2.971, 10.253, 17.573], [-7.153, 22.175, 17.603], [-2.188, 19.008, 17.665], [-2.354, 13.376, 17.677], [0.406, 11.775, 17.596], [0.39, 6.207, 17.593], [-4.709, 20.644, 17.599], [-4.761, 14.908, 17.548], [2.011, 11.665, 19.912], [-8.052, 23.616, 19.912], [-3.02, 20.471, 19.912], [-3.02, 14.81, 19.912], [-0.505, 7.576, 19.912], [-5.536, 22.043, 19.912], [-5.536, 16.382, 19.912], [-0.505, 13.237, 19.912], [-0.505, 10.407, 19.912], [-5.536, 24.874, 19.912], [-5.536, 19.213, 19.912], [-0.505, 16.068, 19.912], [2.011, 8.834, 19.912], [-8.052, 20.785, 19.912], [-3.02, 17.64, 19.912], [-3.02, 11.979, 19.912], [3.689, 8.73, 22.227], [-6.375, 20.68, 22.227], [-1.343, 17.535, 22.227], [-1.343, 11.874, 22.227], [1.173, 10.302, 22.227], [-8.891, 22.253, 22.227], [-3.859, 19.108, 22.227], [-3.859, 13.447, 22.227], [1.173, 7.472, 22.227], [-3.859, 21.938, 22.227], [-3.859, 16.277, 22.227], [1.173, 13.132, 22.227], [-1.343, 9.044, 22.227], [-6.375, 23.511, 22.227], [-6.375, 17.85, 22.227], [-1.343, 14.705, 22.227]]}, "run_times": ["search of a film's placings with PET-MAD (244 atoms): 226 s on 16 vCPUs (AMD EPYC).", "r²SCAN+rVV10 relaxation of a slab, 5 runs (64 to 244 atoms): 242 to 2,171 s each on 16 vCPUs (AMD EPYC, Intel Xeon).", "r²SCAN+rVV10 levels of a slab (244 atoms): 285 s on 16 vCPUs (Intel Xeon)."]}